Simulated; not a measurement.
{"formula": "Rb2Tl2Te2Se", "space_group": "C2/m", "property": "Bader charges", "method": {"name": "r²SCAN+rVV10, with Bader's analysis of the density", "program": "our DFT code", "known_error": "In our tests on over 100 crystals, our DFT code's and VASP's mean charges of an element differed by 0.01 e in the median, and by about 0.3 e at most, in perchlorates, where our DFT code's match a calculation with all the electrons."}, "notes": ["A Bader charge is not an oxidation state: in a salt it's usually smaller, and in an alloy it also counts how the atoms share the space.", "Our own script averages the atoms' charges, and gives any maximum of the density on a bond between two like atoms of a non-metal or metalloid to those atoms.", "Electrons between the atoms, as in an electride, count as an atom's unless the density has a maximum there.", "The values leave out spin–orbit coupling."], "caution": "The crystal's structure or ground state is in some doubt; see the notes after the results.", "structure": {"cell": {"a": 15.952, "b": 4.659, "c": 8.974, "beta": 123.06}, "sites": [["Rb", "4i", 0.4573, 0, 0.2279], ["Tl", "4i", 0.1931, 0, 0.2898], ["Te", "4i", 0.1623, 0, 0.6126], ["Se", "2a", 0, 0, 0]], "relaxed_in": "r²SCAN+rVV10", "starting_structure": "a calculated one from the Alexandria database"}, "values": {"mean_charges_e": {"Rb": 0.8, "Tl": 0.42, "Te": -0.79, "Se": -0.87}, "mean_basin_volumes_Å3": {"Rb": 30.9, "Tl": 32.6, "Te": 51.8, "Se": 40.5}}, "ground_state": {"method": "r²SCAN+rVV10", "program": "our DFT code", "energy_above_hull_meV_per_atom": 50, "magnetic_order": "none"}, "notes_on_the_results": {"notes": ["The basins leave out 3% of the cell, where the density is under 0.001 electrons per bohr³.", "The remaining notes are on the crystal's structure and ground state.", "The ground state's bands, in r²SCAN+rVV10, touch or overlap only slightly, and that functional can close a real gap."]}, "run_times": {"this_property": ["Our DFT code, r²SCAN+rVV10 single point with Bader charges (7 atoms, 135 k-points): 28 s on 4 vCPUs (Intel Xeon)."]}}